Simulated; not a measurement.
{"formula": "AgVO3", "space_group": "Cm", "property": "point defect", "of": {"defect": "Fe on V's site", "site": ["V", "2a", 0.4205, 0, 0.6383]}, "method": {"name": "HSE06 supercell at one k-point, with the atoms held where r²SCAN left them after a search in PBEsol, and corrected for its size", "program": "VASP 6.6.1, with our DFT code for the band gap and the permittivities, and pydefect 0.10.1 for the correction", "known_error": "Twelve levels of V to Ni in five semiconductors, none an oxide or halide, lay 0.2 eV too near the valence band on average and up to 0.75."}, "notes": ["VASP then ran HSE06 on five of the defect's structures and on the perfect cell, with the atoms held. Those are the states that were stable in r²SCAN or might become so, with any other spin that lay lowest in PBEsol but that neither of the two could hold, and the hybrid hasn't tested any other charge. The valence-band top is the perfect cell's highest level, moved by r²SCAN's step from its k-point to the true top, and the gap of 2.9 eV is HSE06's by our DFT code.", "Only the nearest neighbours are listed, so longer bonds may be left out.", "In such a compound of V, HSE06's gap may be too wide as well as too narrow, and the levels' depths err with it.", "The remaining notes are on the crystal's structure and ground state.", "r²SCAN puts Cu's and Ag's filled d levels too high, so such a compound's gap is typically 0.8 to 1.5 eV too narrow, and can close."], "caution": "Some of these results are doubtful; see the notes after them.", "values": {"host_band_gap_eV": 2.85, "stable_charges": [0, -1, -2, -3], "further_charges_may_be_stable": true, "transition_levels": [{"charges": "0/-1", "above_valence_band_eV": 0.71, "below_conduction_band_eV": 2.14}, {"charges": "-1/-2", "above_valence_band_eV": 1.52, "below_conduction_band_eV": 1.33}, {"charges": "-2/-3", "above_valence_band_eV": 2.23, "below_conduction_band_eV": 0.62}]}, "structure": {"cell": {"a": 18.106, "b": 3.553, "c": 8.012, "beta": 104.64}, "sites": [["Ag", "2a", 0, 0, 0], ["Ag", "2a", 0.0988, 0, 0.7311], ["Ag", "2a", 0.2973, 0, 0.9079], ["Ag", "2a", 0.5508, 0, 0.3697], ["V", "2a", 0.2294, 0, 0.4303], ["V", "2a", 0.4205, 0, 0.6383], ["V", "2a", 0.6772, 0, 0.0944], ["V", "2a", 0.8719, 0, 0.3021], ["O", "2a", 0.1428, 0, 0.4645], ["O", "2a", 0.2005, 0, 0.1529], ["O", "2a", 0.2894, 0, 0.6247], ["O", "2a", 0.3601, 0, 0.3651], ["O", "2a", 0.4279, 0, 0.8517], ["O", "2a", 0.5129, 0, 0.6302], ["O", "2a", 0.5852, 0, 0.104], ["O", "2a", 0.6712, 0, 0.8814], ["O", "2a", 0.7389, 0, 0.3607], ["O", "2a", 0.8126, 0, 0.1024], ["O", "2a", 0.8989, 0, 0.575], ["O", "2a", 0.9587, 0, 0.27]], "relaxed_in": "r²SCAN", "starting_structure": "a calculated one from the Materials Project"}, "ground_state": {"method": "r²SCAN", "program": "our DFT code", "energy_above_hull_meV_per_atom": 0, "magnetic_order": "none"}, "notes_on_the_results": {"notes": ["Charges from +3 to −3 were calculated, in a supercell of 80 atoms whose images lie 10.5 Å apart. There, at one mean-value k-point, away from Γ, VASP relaxed 35 defect structures with PBEsol, and then, with r²SCAN, the best at each charge that the defect held. A relaxation stops, often at its first step in the second functional, once it is predicted to gain under 4 meV more in the first or 8 meV in the second, and that gain is counted. One that runs out of steps may have up to 50 meV left. The size correction (after Kumagai and Oba) uses a static permittivity of 11 to 22 by axis. Of three sites it is on the one that is lowest at a charge of −3, by 0.06 and 0.24 eV in PBEsol. Its other charges were started only there, and on another site its levels may differ. Of the four sites that V has, only three were calculated.", "As the Fermi level rises through the gap, the defect's charge goes from 0 to −1, then −2, then −3. (0/−1) lies 0.71 eV above the valence-band top and 2.14 eV below the conduction-band bottom. (−1/−2) lies 1.52 eV above the valence-band top and 1.33 eV below the conduction-band bottom. (−2/−3) lies 2.23 eV above the valence-band top and 0.62 eV below the conduction-band bottom. No positive state was found to be stable in the gap.", "Counting from the valence-band top, the study from r²SCAN's energies, in the same gap, has (0/−1) at 1.41 eV; (−1/−2) at 1.92 eV.", "At a charge of −3, with four unpaired electrons and 66% of the atoms' spin on one Fe, it has 4 O at 1.83 to 1.96 Å, where V had 4 O at 1.68 to 1.86 Å. At a charge of −2, with five unpaired electrons and 84% of the atoms' spin on one Fe, it has 4 O at 1.84 to 1.97 Å, where V had 4 O at 1.68 to 1.86 Å. At a charge of −1, with four unpaired electrons and 89% of the atoms' spin on one Fe, it has 6 O at 1.76 to 2.14 Å, where V had 5 O at 1.68 to 2.19 Å. At a charge of 0, with three unpaired electrons and 89% of the atoms' spin on one Fe, it has 6 O at 1.73 to 2.09 Å, where V had 5 O at 1.68 to 2.19 Å.", "At a charge of +3 the run of a structure that isn't among the stable ones in r²SCAN didn't finish soundly, and is left out.", "At a charge of −3, HSE06 leaves a force of 1.9 eV/Å, net of any in the perfect cell, on an atom, so that state might gain up to some tenths of an eV by relaxing.", "Where Fe has a partly filled d or f shell, its levels are less sure, since its structures and spins come from semilocal functionals, and a hybrid too can misplace such a shell. At a charge of +3 a state with two unpaired electrons lay lowest in PBEsol, but had some of its charge in a band. So the one that was kept, with no unpaired electrons, may be an excited state, and that charge more stable than it seems."]}, "run_times": {"this_property": ["Our DFT code, r²SCAN single point (20 atoms, 60 k-points): 25 s on 4 vCPUs (AMD EPYC).", "Our DFT code, HSE06 single point with band energies (20 atoms, 60 k-points, bands at 4 k-points): 3.6 min on 16 vCPUs (AMD EPYC).", "Our DFT code, r²SCAN single point with band energies (20 atoms, 96 k-points, bands at 4 k-points): 27 s on 4 vCPUs (AMD EPYC).", "Our DFT code, r²SCAN DFPT Γ-point phonons, permittivity and Born charges with their ground state (20 atoms, 80 k-points, further k-points of its own for the field's response): 7 s on one H100 GPU.", "pydefect, finite-size charge corrections, 42 runs: 2 to 3 s each on 4 vCPUs, summing to 1.7 min.", "Its runs, timed or not, include those on the perfect crystal, and the semilocal search for the defect's structures."]}}